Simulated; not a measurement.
{"formula": "C18H10Cl8CuF4N2S2", "space_group": "P-1", "property": "surface energy and band edges", "of": {"face": "(0 1 -1)", "termination": "H, with Cl at 0.29 Å beneath it as cut"}, "method": {"name": "r²SCAN+rVV10 on a slab, with HSE06 for the band edges that are marked so", "program": "dft", "known_error": "Magnets with a gap are untested, and on ten faces of other crystals ionisation energies were on average 0.8 eV too low in r²SCAN and 0.4 eV off in HSE06, and up to 1.7 and 1.1 too low."}, "notes": ["The slab was started in the crystal's magnetic order, and no other was tried at the face.", "Layers, chains or molecules can stay where the learned potential left them, with forces under the limit, so the outer atoms' moves are unsure.", "The moments are sizes, for each element's outermost atoms, however deep those lie. Each is within a sphere whose radius is about 0.4 of its atom's shortest bond, so a change in that bond at the face changes the value by that alone.", "The cut breaks no bond between nearest neighbours.", "The slab's atoms weren't shaken in DFT, so any distortion that orders the orbitals at the face may have been missed. In our tests with a U on six faces whose ions have a choice of orbitals, shaking lowered two surface energies, by 12 and 23%.", "The slab is bare and stoichiometric. A learned potential (PET-OMat) chose its cut and starting positions, from which r²SCAN+rVV10 relaxed it, with its middle held. A reconstruction may have been missed.", "The remaining notes are on the crystal's structure and ground state.", "r²SCAN binds monovalent Cu in halides too weakly against divalent Cu and the metal, by 0.3 to 0.5 eV for each Cu atom in our tests against measurement. So it makes the real CuCl, CuBr and CuI unstable, and halides with less Cu too stable.", "Without a U, the gap in r²SCAN+rVV10 of a compound with moments on an open d shell can be several times too narrow.", "r²SCAN+rVV10 can choose the wrong magnetic order, or give one to a crystal that really has none."], "caution": "The crystal's structure or ground state is in some doubt; see the notes after the results.", "structure": {"cell": {"a": 7.287, "b": 8.85, "c": 10.854, "alpha": 101.07, "beta": 107.68, "gamma": 102.72}, "sites": [["N", "2i", 0.0659, 0.7957, 0.9539], ["H", "2i", 0.1622, 0.5871, 0.2374], ["H", "2i", 0.1344, 0.9474, 0.6443], ["H", "2i", 0.1859, 0.3965, 0.86], ["H", "2i", 0.3672, 0.8992, 0.0727], ["H", "2i", 0.4589, 0.6477, 0.0202], ["Cu", "1a", 0, 0, 0], ["C", "2i", 0.0412, 0.4823, 0.1684], ["C", "2i", 0.0795, 0.3363, 0.1317], ["C", "2i", 0.1536, 0.5098, 0.8861], ["C", "2i", 0.2043, 0.8739, 0.5925], ["C", "2i", 0.2547, 0.788, 1.0064], ["C", "2i", 0.3041, 0.647, 0.9756], ["C", "2i", 0.3603, 0.3491, 0.4546], ["C", "2i", 0.4112, 0.4205, 0.3609], ["C", "2i", 0.4476, 0.4272, 0.5912], ["S", "2i", 0.3236, 0.3117, 0.1894], ["Cl", "2i", 0.089, 0.8422, 0.4169], ["Cl", "2i", 0.166, 0.1001, 0.8736], ["Cl", "2i", 0.1654, 0.6882, 0.6344], ["Cl", "2i", 0.4643, 0.9772, 0.6491], ["F", "2i", 0.228, 0.2034, 0.4139], ["F", "2i", 0.3933, 0.3546, 0.6768]], "relaxed_in": "r²SCAN+rVV10", "starting_structure": "a measured one from the Crystallography Open Database", "slab": {"atoms": 135, "thickness_A": 22.4, "surface_cell": {"a": 7.29, "b": 11.66, "gamma": 100.1}}}, "values": {"surface_energy_J_per_m2": 0.11, "ionisation_energy_eV": 5.82, "electron_affinity_eV": 4.39, "ionisation_energy_hse06_eV": 6.75, "electron_affinity_hse06_eV": 3.51, "gap_at_face_eV": 1.42, "tensile_surface_stress_averaged_over_directions_N_per_m": 0.1, "outer_atoms_move_out_from_slab_middle_A": {"H": -0.06}, "moment_within_spheres_of_topmost_atoms_μB": {"Cu": 0.58}, "their_moment_within_spheres_in_the_crystal_μB": {"Cu": 0.58}}, "ground_state": {"method": "r²SCAN+rVV10", "program": "dft", "energy_above_hull_meV_per_atom": 282, "magnetic_order": "ferromagnetic", "kind_of_order_is_decided_in_this_method": false}, "notes_on_the_results": {"notes": ["The remaining notes are on the crystal's structure and ground state.", "Its volume ends 6% smaller than in the measured structure from which it began. The calculation leaves out thermal and zero-point expansion.", "The magnetic order is undecided, since the lowest states are too close to rank with confidence. The spins lie 7.3 Å or more apart and hardly couple, so they would be paramagnetic at all but the lowest temperatures.", "The gap depends on the order: in r²SCAN+rVV10 and on the same k-points, another state, with opposed spins and no net moment, has a gap that is 0.08 eV wider."]}, "run_times": {"this_property": ["The learned potential PET-OMat, first guess at the structure, which DFT may not use (45 atoms): 25 s on 4 vCPUs (AMD EPYC).", "The learned potential PET-OMat, screening and relaxations of candidate slabs, 4 runs: from 2.2 min (at most 96 atoms, 1 face) to 18 min (at most 96 atoms, 8 faces) on 16 vCPUs, summing to 41 min.", "r²SCAN+rVV10 relaxation in a fixed cell, 6 runs (spin-polarised, cell with vacuum): from 3.4 min (135 atoms, 6 k-points, 8 steps) to 16 min (135 atoms, 12 k-points, 14 steps) on 16 vCPUs (Intel Xeon), summing to 40 min.", "r²SCAN+rVV10 single point, 14 runs (spin-polarised): from 23 s (45 atoms, 24 k-points) to 4.8 min (135 atoms, 16 k-points, cell with vacuum) on 16 vCPUs, summing to 23 min.", "r²SCAN+rVV10 single point with band energies, 4 runs (spin-polarised): from 17 s (45 atoms, 12 k-points, bands at 1 k-point) to 13 min (135 atoms, 16 k-points, bands at 20 k-points, cell with vacuum) on 16 vCPUs (Intel Xeon), summing to 23 min.", "HSE06 single point with band energies (45 atoms, 12 k-points, bands at 3 k-points, spin-polarised): 55 s on 32 vCPUs (Intel Xeon).", "HSE06 single point, 3 runs (90 atoms, spin-polarised, cell with vacuum): from 5.3 min (4 k-points) to 9.9 min (6 k-points) on 16 vCPUs (Intel Xeon), summing to 22 min.", "Together these used 40 vCPU-hours.", "These runs were for 3 cuts of its faces together."]}}